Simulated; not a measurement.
{"formula": "CeSi5", "space_group": "Immm", "property": "orbital make-up of the electronic states", "method": {"name": "r²SCAN, with Löwdin's projections of the states", "program": "our DFT code", "known_error": "In our tests on 61 crystals, our DFT code and VASP agreed within 0.05 eV on a centre and 1 point on a share nine times in ten, but another choice of orbitals often changes a share by 10 to 60% of itself, and typically moves a centre by 0.1 eV, or by 0.3 for an early metal's d and 0.7 for a metal's p."}, "notes": ["Our DFT code projects the states on free atoms' orbitals, made orthogonal by Löwdin's method, and our own script averages over energy, so counts and shares are approximate.", "A shell's centre is the mean energy of the middle 80% of its filled states, over all its element's atoms, and its marks are the means around their 10% and 90% points. Its count includes its share of the bonds, so a formally empty shell has one too.", "Energies are from the Fermi level, and states are counted down to −12 eV, or −17 for Ce 5d and Si 3p. A shell may have gaps between its marks, so its centre is a mean and needn't be a level. Weight in a distant band can pull a mark far out, and the centre too.", "Densities of states are of both spins, and are converged to about 5%, except beside narrow peaks and in dips. Those at the Fermi level are averaged over about 0.1 eV, so beside a steep edge they take in its tail.", "The rest of the states lies in shells that aren't named, such as most elements' outer s, or in no orbital, as between the atoms. Most metals' empty p shells aren't projected on, so their neighbours' counts and shares take in part of that weight.", "The d shell of Ce is wide enough to take in part of the neighbours' states, so its weight in the filled states and at the Fermi level can be too high.", "These states are calculated without spin–orbit coupling, which would split Ce 4f.", "The remaining notes are on the crystal's structure and ground state.", "r²SCAN leaves the 4f electron of trivalent Ce at the Fermi level, which can make an insulator a metal. A partly filled 4f shell has several states in r²SCAN, and a calculation can end in one that is up to 0.1 eV per atom above the lowest."], "caution": "The crystal's structure or ground state is in some doubt; see the notes after the results.", "structure": {"cell": {"a": 3.739, "b": 6.044, "c": 9.294}, "sites": [["Ce", "2a", 0, 0, 0], ["Si", "2d", 0.5, 0, 0.5], ["Si", "8l", 0, 0.195, 0.3278]], "relaxed_in": "r²SCAN", "starting_structure": "a calculated one from the Materials Project"}, "values": {"filled_shells": {"Ce 5d": {"electrons_per_atom": 2.6, "centre_eV": -3.18, "lower_mark_eV": -8.6, "upper_mark_eV": -0.6}, "Ce 4f": {"electrons_per_atom": 1.1, "centre_eV": -0.61, "lower_mark_eV": -2.4, "upper_mark_eV": -0.1}, "Si 3p": {"electrons_per_atom": 2.6, "centre_eV": -3.92, "lower_mark_eV": -9.2, "upper_mark_eV": -0.9}}, "states_at_the_fermi_level_per_eV_per_atom": 0.53, "mean_states_per_eV_per_atom_in_ranges_from_the_fermi_level": {"−1.5 to 0 eV": 0.47, "−0.3 to 0 eV": 0.59, "0 to 0.3 eV": 0.53, "0 to 1.5 eV": 1.56}, "shares_at_the_fermi_level_percent": {"Ce 4f": 45, "Si 3p": 37, "Ce 5d": 9, "the rest": 9}, "states_at_the_fermi_level_per_eV_per_atom_of_its_element": {"Ce 5d": 0.29, "Ce 4f": 1.42, "Si 3p": 0.23}}, "ground_state": {"method": "r²SCAN", "program": "our DFT code", "energy_above_hull_meV_per_atom": 154, "magnetic_order": "ferromagnetic", "kind_of_order_is_decided_in_this_method": false}, "notes_on_the_results": {"notes": ["Within 1.5 eV of the Fermi level the density of states, per eV and atom and averaged over about 0.1 eV, is highest (3.17) at +1.05 eV. It stays above half of that from +0.58 to +1.23 eV. Within 1.5 eV of the Fermi level it is lowest (0.35) at −1.30 eV.", "The remaining notes are on the crystal's structure and ground state.", "The magnetic order is undecided, since the lowest states are too close to rank with confidence. DFT often gives a metal weak moments that the real one lacks, so this one's may not be real."]}, "run_times": {"this_property": ["Our DFT code, r²SCAN single point with density of states (6 atoms, 11×11×11 k-mesh, 21×21×21 k-mesh for the density of states, spin-polarised): 65 s on 16 vCPUs (AMD EPYC)."]}}